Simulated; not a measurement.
{"formula": "GeS", "space_group": "Pnma", "property": "point defect", "of": {"defect": "interstitial H"}, "method": {"name": "HSE06 supercell at one k-point, with the atoms held where r²SCAN+rVV10 left them after a search in PBEsol, and corrected for its size", "program": "VASP 6.6.1, with our DFT code for the band gap and the permittivities, and pydefect 0.10.1 for the correction", "known_error": "Hydrogen's levels were 0.09 eV from measured ones on average in eight semiconductors."}, "notes": ["Charges from +1 to −1 were calculated, in a supercell of 48 atoms whose images lie 9.6 Å apart. There, at one mean-value k-point, away from Γ, VASP relaxed twelve defect structures with PBEsol, and then, with r²SCAN+rVV10, the best at each charge that the defect held. A relaxation stops, often at its first step in the second functional, once it is predicted to gain under 4 meV more in the first or 8 meV in the second, and that gain is counted. One that runs out of steps may have up to 50 meV left. The size correction (after Kumagai and Oba) uses a static permittivity of 16 to 20 by axis.", "Only the nearest neighbours are listed, so longer bonds may be left out.", "The remaining notes are on the crystal's structure and ground state.", "The gap in r²SCAN+rVV10 is typically 20 to 30% too narrow, by our tests."], "caution": "Some of these results are doubtful; see the notes after them.", "structure": {"cell": {"a": 10.573, "b": 3.605, "c": 4.424}, "sites": [["Ge", "4c", 0.1244, 0.25, 0.1302], ["S", "4c", 0.3476, 0.25, 0.9902]], "relaxed_in": "r²SCAN+rVV10", "starting_structure": "a measured one from the Crystallography Open Database"}, "values": {"host_band_gap_eV": 1.69, "stable_charges": null, "transition_levels": [{"charges": "+1/-1", "above_valence_band_eV": null, "below_conduction_band_eV": null}]}, "ground_state": {"method": "r²SCAN+rVV10", "program": "our DFT code", "energy_above_hull_meV_per_atom": 20, "magnetic_order": "none"}, "notes_on_the_results": {"notes": ["VASP then ran HSE06 on two of the defect's structures and on the perfect cell, with the atoms held. Those are the states that were stable in r²SCAN or might become so, and the hybrid hasn't tested any other charge. The valence-band top is the perfect cell's highest level, moved by r²SCAN's step from its k-point to the true top, and the gap of 1.7 eV is HSE06's by our DFT code.", "As the Fermi level rises through the gap, the defect's charge seems to go from +1 to −1. (+1/−1) isn't settled: at a charge of 0, the search for a trapped electron found only one that has at most a quarter of its orbital on any one atom, and whose depth this method can't give. Whatever that state's energy, the charges +1 and −1 cross 1.10 eV above the valence-band top and 0.59 eV below the conduction-band bottom, so the donor level is at least that deep. The charge of −1 may not be stable at all, since the state at a charge of 0 may lie lower.", "Counting from the valence-band top, the study from r²SCAN+rVV10's energies, in the same gap, has (+1/−1) unsettled at 1.02 eV.", "At a charge of +1, it has 1 Ge at 1.55 Å. At a charge of −1, it has 2 Ge at 1.73 Å."]}, "run_times": {"this_property": ["Our DFT code, r²SCAN single point, 2 runs (8 atoms): 4 s (60 k-points) and 7 s (240 k-points) on 4 vCPUs (AMD EPYC).", "Our DFT code, r²SCAN single point with band energies, 3 runs (8 atoms): from 4 s (60 k-points, bands at 14 k-points) to 10 s (60 k-points, bands at 100 k-points) on 4 vCPUs (AMD EPYC), summing to 21 s.", "Our DFT code, HSE06 single point with band energies (8 atoms, 96 k-points, bands at 3 k-points): 56 s on 16 vCPUs (AMD EPYC).", "Our DFT code, r²SCAN DFPT Γ-point phonons, permittivity and Born charges with their ground state (8 atoms, 120 k-points, 576-point k-mesh for the density and further k-points of its own for the field's response): 55 s on 16 vCPUs (AMD EPYC).", "pydefect, finite-size charge corrections, 17 runs: 2 to 3 s each on 4 vCPUs, summing to 42 s.", "Its runs, timed or not, include those on the perfect crystal, and the semilocal search for the defect's structures."]}}